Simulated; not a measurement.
{"formula": "ScTa4C4", "space_group": "I4/m", "property": "surface energy and work function", "of": {"face": "(1 1 0)", "terminations": ["Sc, with TaC at 1.02 Å beneath it as cut", "TaC, with C at 1.01 Å beneath it as cut"]}, "method": {"name": "r²SCAN on a slab", "program": "dft", "known_error": "In our r²SCAN tests, work functions were 0.2 eV too low on average and up to 0.7 (37 faces of 16 crystals), and five elements' mean surface energies within 21% of measurement; compounds' are untested."}, "notes": ["The surface stress is rough: in our test on one face of a metal, it went from 0.8 to 1.9 N/m with the mesh and the thickness.", "The cut breaks 26.9 Sc–Ta (3.04 to 3.27 Å), 17.9 Ta–Ta (3.08 to 3.42 Å), 9.0 Sc–C (2.28 Å) and 9.0 Ta–C (2.21 Å) bonds per nm², for the two new faces together.", "The slab's two sides differ, so its energy and stress are their means, and any pair of numbers is in the order of the terminations.", "The slab is bare and stoichiometric. A learned potential (PET-OMat) chose its cut and starting positions, from which r²SCAN relaxed it, with its middle held. A reconstruction may have been missed, and no other thickness was tried.", "The values leave out spin–orbit coupling."], "structure": {"cell": {"a": 7.144, "c": 4.418}, "sites": [["Sc", "2a", 0, 0, 0], ["Ta", "8h", 0.1822, 0.3841, 0], ["C", "8h", 0.0998, 0.6968, 0]], "relaxed_in": "r²SCAN", "starting_structure": "a calculated one from the Alexandria database", "slab": {"atoms": 27, "thickness_A": 15.2, "surface_cell": {"a": 4.42, "b": 5.51, "gamma": 66.4}}}, "values": {"mean_surface_energy_J_per_m2": 2.5, "work_function_eV": [2.72, 3.64], "mean_tensile_surface_stress_averaged_over_directions_N_per_m": 2.7, "outer_atoms_move_out_from_slab_middle_A": [{"Sc": -0.03}, {"C": 0.06, "Ta": -0.15}]}, "ground_state": {"method": "r²SCAN", "program": "dft", "energy_above_hull_meV_per_atom": 0, "magnetic_order": "none"}, "notes_on_the_results": {"notes": ["Another cut of this face gives 2.58 J/m²."]}, "run_times": {"this_property": ["The learned potential PET-OMat, first guess at the structure, which DFT may not use (9 atoms): 13 s on 4 vCPUs (AMD EPYC).", "The learned potential PET-OMat, screening and relaxations of candidate slabs, 4 runs (at most 112 atoms): from 24 s (1 face) to 3.9 min (14 faces) on 16 vCPUs (AMD EPYC), summing to 5.8 min.", "r²SCAN relaxation in a fixed cell, 2 runs (cell with vacuum, 6 steps): 55 s (27 atoms, 81 k-points) and 66 s (45 atoms, 36 k-points) on 16 vCPUs.", "r²SCAN single point, 2 runs (cell with vacuum): 48 s (45 atoms, 65 k-points) and 66 s (27 atoms, 169 k-points) on 16 vCPUs (AMD EPYC).", "r²SCAN single point, 2 runs (9 atoms): 50 s (13×13×13 k-mesh) and 70 s (1,885 k-points) on 4 vCPUs (Intel Xeon).", "r²SCAN relaxation in a fixed cell, 2 runs (cell with vacuum): 27 s (27 atoms, 49 k-points, 5 steps) and 1.8 min (54 atoms, 36 k-points, 6 steps) on 16 vCPUs (Intel Xeon).", "r²SCAN single point, 4 runs: from 37 s (9 atoms, 1,800 k-points) to 2.0 min (54 atoms, 78 k-points, cell with vacuum) on 16 vCPUs (Intel Xeon), summing to 4.6 min.", "Together these used 4.6 vCPU-hours.", "These runs were for 4 cuts of its faces together."]}}